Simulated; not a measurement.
{"formula": "UO2Cl", "space_group": "Cmcm", "property": "magnetic ordering temperature, exchange couplings and magnons", "method": {"name": "r²SCAN+rVV10 fit to collinear orders' energies, with a classical Monte Carlo", "program": "The DFT code and UppASD 6.0.2", "known_error": "Our tests had too few crystals with such spins to give its error."}, "notes": ["These values belong to the calculated collinear order, which may well not be the real one, and another order would have others.", "The couplings are from the energies of collinear orders, with the relaxed crystal held. 17 runs were made, in cells of up to 32 atoms. The k-meshes have 18 to 60 points. The order's distortion, which is averaged out of the structure, is left out of these runs too. It lowers the calculated order, so the model can understate that order's stability and its ordering temperature.", "The Curie–Weiss temperature is much rougher than an ordering temperature, and can have the wrong sign where couplings compete.", "With the same couplings, quantum spins S would have mean-field and Curie–Weiss temperatures (S + 1)/S times as large as these classical ones.", "The remaining notes are on the crystal's structure and ground state.", "A partly filled 5f shell has several states in r²SCAN, and a calculation can end in one that is up to 0.1 eV per atom above the lowest, with another gap and another ranking of the magnetic orders.", "The ground state's moments on uranium are the spins alone, without the orbital moments that spin–orbit coupling brings. The real moments on uranium, and their order, may be quite different, or they may vanish.", "r²SCAN puts the filled 5f levels of uranium too high and the empty ones too low, so the real gap may be much wider than r²SCAN's, as it was by 1.5 to 2 eV in our tests of three dioxides.", "With spin–orbit coupling a gap in r²SCAN+rVV10 is usually too narrow, so it needn't be nearer the real one than the gap without.", "r²SCAN+rVV10 can choose the wrong magnetic order, or give one to a crystal that really has none."], "caution": "Some of these results are doubtful; see the notes after them.", "structure": {"cell": {"a": 4.114, "b": 18.777, "c": 3.956}, "sites": [["U", "4c", 0, 0.0851, 0.25], ["O", "4c", 0, 0.5853, 0.25], ["O", "4c", 0, 0.9619, 0.25], ["Cl", "4c", 0, 0.8091, 0.25]], "relaxed_in": "r²SCAN+rVV10", "starting_structure": "a guess, made by putting other elements into another crystal's structure, and relaxing or resizing it with learned potentials"}, "values": {"neel_temperature_K": null}, "ground_state": {"method": "r²SCAN+rVV10", "program": "dft", "energy_above_hull_meV_per_atom": 0, "magnetic_order": "antiferromagnetic"}, "notes_on_the_results": {"notes": ["The fit is too poor for any of the figures below to be given as a value. Such a misfit comes from couplings of more than two spins, from orbitals that are filled differently in different orders, or from longer couplings than could be fitted.", "They are fitted to E = −Σ J e·e over pairs of unit vectors, so a positive J favours parallel spins. There are 7 couplings, out to 6.8 Å, which take in those of longer bonds. Of the couplings, 5 are too small to tell from none, and taken as none. The fit misses the energies by 4.1 meV per spin, where those energies span 24 meV per spin. The spins are U 1.0 μB, by the orders' net moments. Spin–orbit coupling is left out, and the functional describes the f moments of U badly, so what follows may be far from the truth.", "The chief couplings in meV, each with the first atom's number of such neighbours and how their spins lie: U–U −5.13 (2 at 3.96 Å, opposed), −5.72 (2 at 4.11 Å, opposed).", "All of one atom's couplings add up to: U +21.7 meV. In such a sum each counts as positive where it favours this order. In the model, parallel spins lie 22 meV per spin above this order, with the structure held.", "In the model this order is stable against every small turn, so no spiral, canting or other order lies lower.", "In a classical Monte Carlo (UppASD) it orders at 36 K, against 84 K in mean field. In one direction its order has next to no stiffness, since its layers or chains are hardly coupled or since couplings cancel, and a lone layer or chain of such spins never quite orders. So the Monte Carlo's figure is only an estimate: the temperature at which the order spreads across the finite sample that was simulated, or across one of its layers. Whether and where the real crystal orders would depend on its anisotropy and on quantum fluctuations, which are left out. The Curie–Weiss temperature is −84 K for these classical spins.", "Magnons, by UppASD's linear spin-wave theory without anisotropy: their band is 43 meV wide, and long waves travel at 20 km/s in the fastest direction. The long waves' speed in the slowest direction couldn't be settled.", "The remaining notes are on the crystal's structure and ground state.", "The pattern of the opposed spins is in doubt, since the order that was lowest in rougher runs seems to lack a change of structure by which the ground state gained.", "In its magnetic order, a distortion strains the crystal by up to 0.4% and shifts atoms by up to 0.06 Å, which is averaged out in the structure that is given."]}, "run_times": {"this_property": ["r²SCAN+rVV10 single point, 7 runs (spin-polarised): from 6 s (32 atoms, 18 k-points) to 2.5 min (32 atoms, 24 k-points) on 16 vCPUs, summing to 5.2 min.", "r²SCAN+rVV10 single point, 10 runs (spin-polarised): from 23 s to 43 s (both of those: 16 atoms, 30 k-points) on 4 vCPUs (Intel Xeon), summing to 6.1 min.", "UppASD, classical Heisenberg Monte Carlo temperature scan with the model's ground state and spin waves (4 spins and 8 couplings per cell, supercells of some thousands of spins): 28 s on 16 vCPUs (Intel Xeon).", "Together these used 1.9 vCPU-hours."]}}